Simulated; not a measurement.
{"formula": "SnSbO4", "space_group": "Cmmm", "property": "elastic stiffness", "method": {"name": "r²SCAN, from the stresses under strains of about 1% with the atoms relaxed, at 0 K", "program": "dft", "known_error": "In our tests of r²SCAN on semiconductors and insulators without moments, the bulk modulus was typically 6% from the measured one (167 crystals), and the shear modulus 4%, mostly too high (57)."}, "notes": ["The constants are the independent ones, in Voigt's notation, with x along a and y in the plane of a and b.", "The first three moduli are a polycrystal's, as Hill's means of Reuss's and Voigt's bounds, and they give the sound speeds and the Debye temperature. The hydrostatic bulk modulus is a single crystal's, in the limit of zero pressure. The minimum conductivity is Cahill's estimate of what vibrations alone would carry in the same solid fully disordered, at high temperature, and isn't the crystal's.", "An elastically stable crystal can still have unstable vibrations.", "The values leave out spin–orbit coupling."], "caution": "Some of these results are doubtful; see the notes after them.", "values": {"bulk_modulus_GPa": 186, "shear_modulus_GPa": 81.0, "young_modulus_GPa": 212, "poisson_ratio": 0.31, "elastically_stable": true, "elastic_constants_GPa": {"C11": 361, "C12": 16.0, "C13": 154, "C22": 374, "C23": 121, "C33": 398, "C44": 57.6, "C55": 92.6, "C66": 34.9}, "density_g_per_cm3": 6.6, "hydrostatic_bulk_modulus_GPa": 182, "bulk_modulus_bounds_GPa": [182, 190], "shear_modulus_bounds_GPa": [68.8, 93.1], "universal_anisotropy_index": 1.8, "bulk_over_shear_modulus": 2.3, "young_moduli_along_x_y_z_GPa": [299, 334, 297], "linear_compressibilities_along_x_y_z_per_TPa": [2.27, 2.27, 0.95], "longitudinal_sound_speed_km_per_s": 6.68, "transverse_sound_speed_km_per_s": 3.5, "mean_sound_speed_km_per_s": 3.92, "debye_temperature_K": 499, "minimum_lattice_thermal_conductivity_W_per_m_K": 1.4}, "structure": {"cell": {"a": 6.772, "b": 6.862, "c": 6.591}, "sites": [["Sn", "4k", 0, 0, 0.2468], ["Sb", "2b", 0.5, 0, 0], ["Sb", "2c", 0.5, 0, 0.5], ["O", "4i", 0, 0.2002, 0], ["O", "4j", 0, 0.1817, 0.5], ["O", "8o", 0.3045, 0, 0.2235]], "relaxed_in": "r²SCAN", "starting_structure": "a calculated one from the Alexandria database"}, "ground_state": {"method": "r²SCAN", "program": "dft", "energy_above_hull_meV_per_atom": 118, "magnetic_order": "none"}, "notes_on_the_results": {"notes": ["The crystal is so anisotropic that its polycrystal's shear modulus, and what follows from that, is only a rough guide.", "The remaining notes are on the crystal's structure and ground state.", "At its size, the gap in r²SCAN is typically 20 to 40% too narrow, by our tests, and can be under half the real one."]}, "run_times": {"this_property": ["r²SCAN relaxation in a fixed cell for the elastic constants, 7 runs (12 atoms, 360 k-points): from 9 s (1 step) to 26 s (6 steps) on 16 vCPUs (AMD EPYC), summing to 2.1 min."]}}